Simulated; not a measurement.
{"formula": "La3RuAg", "space_group": "P-1", "property": "Mössbauer parameters", "of": {"nucleus": "99Ru"}, "method": {"name": "r²SCAN", "program": "dft", "known_error": "In our tests its isomer shifts missed 11 measured ones by 0.06 mm/s on average, of a range of 1.9."}, "notes": ["The parameters are for atoms at rest. Velocities are for the γ ray of 89.4 keV. The coupling is eQVzz, for the excited level's tabulated quadrupole moment Q of +231 mb (Stone, IAEA, INDC(NDS)-0833, 2021).", "The isomer shift is against Ru metal, from the density at the nucleus by a straight line that is fitted to the measured shifts of 11 sites. Four of those are complex ions, which we calculated in salts of our own choice. We haven't compared this nucleus's calculated couplings with measured ones.", "Where the asymmetry is near 1, the signs and Vzz's axis say little."], "caution": "The crystal's structure or ground state is in some doubt; see the notes after the results.", "structure": {"cell": {"a": 5.935, "b": 6.851, "c": 8.642, "alpha": 66.49, "beta": 76.38, "gamma": 65.73}, "sites": [["La", "2i", 0.0581, 0.1511, 0.1264], ["La", "2i", 0.3522, 0.1941, 0.676], ["La", "2i", 0.3949, 0.4638, 0.2284], ["Ru", "2i", 0.4148, 0.8492, 0.9602], ["Ag", "2i", 0.105, 0.763, 0.515]], "relaxed_in": "r²SCAN", "starting_structure": "a calculated one from the Alexandria database"}, "values": {"sites": {"Ru": {"isomer_shift_mm_per_s": 0.24, "quadrupole_coupling_mm_per_s": -0.96, "Vzz_1e21_V_per_m2": -12.4, "asymmetry": 0.93, "Vzz_axis": "at 85° to its shortest bond (to La)"}}}, "ground_state": {"method": "r²SCAN", "program": "dft", "energy_above_hull_meV_per_atom": 39, "magnetic_order": "none"}, "notes_on_the_results": {"notes": ["By Löwdin's projections, Ru's d orbitals hold 7.50 electrons, and dxy + dx²−y² − (dxz + dyz)/2 − dz² is −0.01, with z along the axis of Vzz. These counts move charge from anions to cations, so they compare only between sites with like neighbours, and to about 0.03 electron. A positive imbalance makes Vzz more positive, but uneven p orbitals, which aren't counted, often outweigh it.", "The remaining notes are on the crystal's structure and ground state.", "The crystal lies 39 meV per atom above another structure of this formula, one from Alexandria in space group Pnma."]}, "run_times": {"this_property": ["r²SCAN single point with electric field gradients, 2 runs (10 atoms): 59 s (693 k-points) and 87 s (1,440 k-points) on 16 vCPUs (AMD EPYC).", "r²SCAN single point (10 atoms, 360 k-points): 37 s on 16 vCPUs (AMD EPYC).", "Together these used 49 vCPU-minutes."]}}